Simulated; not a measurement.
{"formula": "VFeRh4Zn2", "space_group": "P4/mmm", "property": "optical response and colour of a metal", "method": {"name": "r²SCAN", "program": "dft", "known_error": "In our tests on 21 metals, its reflectance near 633 nm missed the measured one by 4 percentage points in the median, but by 19 to 28 in copper, TiN and AuAl₂, and in an earlier test by 38 in VN."}, "notes": ["The spectrum is that of independent particles, without local fields or spin–orbit coupling. The free electrons' damping isn't calculated, but taken as 0.1 eV. The transitions between bands are smeared by 0.1 eV, and their lifetimes, which would smooth peaks and dips, are left out.", "A reflectance is a flat surface's at normal incidence, and the colour is that of its mirror reflection in daylight. They and ε are means over polarisations. The film is free-standing and has that mean ε, and the sunlight is AM1.5G. The sphere is far smaller than the wavelength, and a value for a range is a mean over photon energy.", "These are the figures of the magnetic order that is given, and can change much with that order. The plasma energy and colour can be far off if the moments are false.", "The lowest plasmon is taken as the first energy at which ε₁ rises through zero with an ε₂ under 2, or under 5 if that zero is sharp.", "The remaining notes are on the crystal's structure and ground state.", "r²SCAN can give a metal moments that are too large, or that the real one lacks, and can choose the wrong order."], "values": {"unscreened_plasma_energy_of_free_electrons_eV": 2.03, "least_unscreened_plasma_energy_over_polarisations_eV": 1.86, "polarisation_of_plasmon_and_onset": "across c", "lowest_plasmon_eV": null, "interband_onset_eV": null, "reflectance_percent": {"450 nm": 65, "550 nm": 61, "633 nm": 61, "650 nm": 61}, "permittivity_at_633_nm": {"ε1": 7.7, "ε2": 37}, "interband_ε2": {"0.5 eV": 37, "0.75 eV": 35, "1 eV": 41, "1.25 eV": 43, "1.5 eV": 40, "2 eV": 36, "3 eV": 24, "5 eV": 7.0}, "colour_CIELAB": {"L*": 82, "a*": 0, "b*": -4, "C*": 4}, "sunlight_absorbed_by_an_opaque_piece_percent": 39, "daylight_through_a_10_nm_film_percent": 11, "width_of_hyperbolic_range_eV": 0.0, "absorption_of_a_small_sphere_in_water_um2_per_um3": {"400 to 700 nm": 7.7, "700 to 1350 nm": 2.6}, "mean_interband_ε2_from_800_to_2500_nm": 39}, "structure": {"cell": {"a": 4.206, "c": 6.015}, "sites": [["V", "1a", 0, 0, 0], ["Fe", "1d", 0.5, 0.5, 0.5], ["Rh", "4i", 0, 0.5, 0.2483], ["Zn", "1b", 0, 0, 0.5], ["Zn", "1c", 0.5, 0.5, 0]], "relaxed_in": "r²SCAN", "starting_structure": "a calculated one from the Open Quantum Materials Database"}, "ground_state": {"method": "r²SCAN", "program": "dft", "energy_above_hull_meV_per_atom": 0, "magnetic_order": "ferromagnetic"}, "notes_on_the_results": {"notes": ["The free electrons' plasma energy is 2.03 eV (2.1 across c and 1.9 along c). The plasmon is given for light polarised across c, where the crystal conducts best. That polarisation's ε₁ first rises through zero at 0.26 eV, but with an ε₂ of 56 that is too damped to count as a plasmon. That polarisation has no plasmon up to 24 eV.", "Up to 8 eV, the mean ε₂ of the transitions between bands has a local peak of 44 at 1.2 eV. For light polarised across c, the ε₂ of the transitions between bands is already over 1 at 0.3 eV, the lowest energy that is looked at, so no onset is given.", "The absorption of a small sphere of it in water has no strong, clear peak between 0.5 and 5 eV, but rises to 75 μm² per μm³ by 5 eV. The sphere's plasmon needs ε₁ near −3.5 and a small ε₂.", "From 7.59 eV to 7.73 eV, ε₁ is negative for one polarisation and positive for another, and that is the widest of several such stretches. But to count as hyperbolic it has to be larger in size than ε₂ in both, and no such range is 0.05 eV wide. Within that stretch it comes nearest at 7.68 eV, where ε is 0.07 + 3.7i across c and −0.09 + 3.5i along c."]}, "run_times": {"this_property": ["r²SCAN single point with independent-particle optics (8 atoms, 810 k-points, 405-point k-mesh for the optics, 128 bands, k·p interpolation between the k-points, spin-polarised): 2.4 min on 4 vCPUs (AMD EPYC)."]}}